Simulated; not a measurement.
{"formula": "Ti2PdIn", "space_group": "P2_1/m", "property": "orbital make-up of the electronic states", "method": {"name": "r²SCAN, with Löwdin's projections of the states", "program": "our DFT code", "known_error": "In our tests on 61 crystals, our DFT code and VASP agreed within 0.05 eV on a centre and 1 point on a share nine times in ten, but another choice of orbitals often changes a share by 10 to 60% of itself, and typically moves a centre by 0.1 eV, or by 0.3 for an early metal's d and 0.7 for a metal's p."}, "notes": ["Our DFT code projects the states on free atoms' orbitals, made orthogonal by Löwdin's method, and our own script averages over energy, so counts and shares are approximate.", "A shell's centre is the mean energy of the middle 80% of its filled states, over all its element's atoms, and its marks are the means around their 10% and 90% points. Its count includes its share of the bonds, so a formally empty shell has one too.", "Energies are from the Fermi level, and states are counted down to −12 eV, or −17 for Ti 3d, In 5s and In 5p. A shell may have gaps between its marks, so its centre is a mean and needn't be a level. Weight in a distant band can pull a mark far out, and the centre too.", "Densities of states are of both spins, and are converged to about 5%, except beside narrow peaks and in dips. Those at the Fermi level are averaged over about 0.1 eV, so beside a steep edge they take in its tail.", "The rest of the states lies in shells that aren't named, such as most elements' outer s, or in no orbital, as between the atoms. Most metals' empty p shells aren't projected on, so their neighbours' counts and shares take in part of that weight.", "These states are calculated without spin–orbit coupling, which would split In 5p.", "The remaining notes are on the crystal's structure and ground state.", "r²SCAN can give a metal moments that are too large, or that the real one lacks, and can choose the wrong order."], "caution": "The crystal's structure or ground state is in some doubt; see the notes after the results.", "values": {"filled_shells": {"Ti 3d": {"electrons_per_atom": 2.9, "centre_eV": -1.51, "lower_mark_eV": -4.0, "upper_mark_eV": -0.3}, "Pd 4d": {"electrons_per_atom": 9.2, "centre_eV": -3.45, "lower_mark_eV": -4.3, "upper_mark_eV": -2.0}, "In 5s": {"electrons_per_atom": 1.2, "centre_eV": -6.23, "lower_mark_eV": -7.8, "upper_mark_eV": -2.0}, "In 5p": {"electrons_per_atom": 2.6, "centre_eV": -2.67, "lower_mark_eV": -5.1, "upper_mark_eV": -0.6}}, "states_at_the_fermi_level_per_eV_per_atom": 0.54, "mean_states_per_eV_per_atom_in_ranges_from_the_fermi_level": {"−1.5 to 0 eV": 0.93, "−0.3 to 0 eV": 0.57, "0 to 0.3 eV": 0.58, "0 to 1.5 eV": 0.81}, "shares_at_the_fermi_level_percent": {"Ti 3d": 68, "In 5p": 14, "Pd 4d": 10, "In 5s": 1, "the rest": 7}, "states_at_the_fermi_level_per_eV_per_atom_of_its_element": {"Ti 3d": 0.73, "Pd 4d": 0.22, "In 5s": 0.022, "In 5p": 0.3}}, "structure": {"cell": {"a": 5.144, "b": 4.648, "c": 5.798, "beta": 91.16}, "sites": [["Ti", "2e", 0.1552, 0.25, 0.4939], ["Ti", "2e", 0.1585, 0.25, 0.9877], ["Pd", "2e", 0.6636, 0.25, 0.2483], ["In", "2e", 0.6513, 0.25, 0.748]], "relaxed_in": "r²SCAN", "starting_structure": "a calculated one from the Alexandria database"}, "ground_state": {"method": "r²SCAN", "program": "our DFT code", "energy_above_hull_meV_per_atom": 0, "magnetic_order": "antiferromagnetic", "kind_of_order_is_decided_in_this_method": false}, "notes_on_the_results": {"notes": ["Within 1.5 eV of the Fermi level the density of states, per eV and atom and averaged over about 0.1 eV, is highest (1.61) at the upper end of that range. Within 1.5 eV of the Fermi level it is lowest (0.54) at +0.45 eV.", "The remaining notes are on the crystal's structure and ground state.", "The magnetic order is undecided, since the lowest states are too close to rank with confidence."]}, "run_times": {"this_property": ["Our DFT code, r²SCAN single point with density of states (16 atoms, 192 k-points, 1,176-point k-mesh for the density of states, spin-polarised): 1.8 min on 16 vCPUs (AMD EPYC)."]}}